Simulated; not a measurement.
{"subject": "A step of wet etching: the Ge–Ge bond of GeH₂(OH)–GeH₃, attacked in water by peracetic acid, as an oxidant, with 3 further water molecules", "context": "The cluster is a free molecule that stands for one site of germanium, with no lattice to hold it. The etchant is met in mixtures of HF, H₂O₂ and acetic acid. Clusters and etchants are crossed systematically, so this needn't be a workable etch, and one step's rate isn't a film's etch rate.", "cluster_smiles": "[OH][GeH2:1][GeH3:2]", "etchant_smiles": "[OH:3][O:4]C(C)=O", "numbered_atoms": "1 is the centre, 2 leaves it, and 3 or an atom like it attacks, and parts from 4. Protons on N, O, S and halogens are free to move, so the names are of the starting forms.", "total_charge": 0, "method": {"search": "A learned potential (OrbMol-v2), with a correction for the solvent that we fitted to DFT, searched at random for the complexes, intermediates and saddles, with protons passing directly or by way of the other molecules. It kept only paths on which the named etchant breaks the named bond, though a water may bind the centre too, and which leave the cluster's other bonds whole. So an attack by another of the molecules, on another bond or on a capping group may be faster. Most of that search ran on a quicker network that we taught to copy the potential, which then refined the lowest. All structures are closed shells, so no path by way of radicals, or of the solid's own electrons and holes, was searched.", "structures_and_vibrations": "B3LYP-D4 in PySCF, in a C-PCM continuum of water with SMD's radii (but at least 2 Å for metals), then converged the lowest candidates, followed each saddle downhill to both its ends by relaxations in short steps, and gave the vibrations, by differences of its forces. Its basis is def2-SVP on H to F, and def2-TZVP on heavier atoms without the main groups' f functions, with diffuse functions on N, chalcogens and halogens. Every structure, vibration and energy here is from DFT or beyond. ", "energies": "Final energies are single points by PySCF, in the def2-TZVPD basis with density fitting, in SMD's continuum of water at 25 °C, with SMD18's radii for Br and I and at least 2 Å for each metal. Elements past Kr have def2's scalar-relativistic core potentials, and there is no other relativity, no spin–orbit coupling and no counterpoise correction. The second continuum is C-PCM, with 1.2 times the van der Waals radii (1.32 Å for H, and at least 2.4 Å for metals) and no surface tensions. The values in a vacuum are on the same structures. There most ions with two or more negative charges don't bind their last electrons, which only the basis holds in. CCSD(T) is a composite estimate of its basis limit in a vacuum, with ωB97M-V's solvation energy added: Hartree–Fock in quadruple zeta, MP2's correlation extrapolated from triple and quadruple zeta (both by PySCF), and Psi4's DLPNO-CCSD(T) less its local MP2 in triple zeta, with its normal cut-offs, but for a tight one on pairs and looser ones on triples. The bases are jun-cc-pV(n+d)Z for H, B to F and Al to Cl, cc-pwCVnZ for the d block, and aug-cc-pwCVnZ less its highest diffuse shell for the heavier p block, with core potentials from Cu on. The d block's outer cores and the heavier p block's d shells are correlated, and other cores are frozen. On 14 small reactions of ours, the local approximation was 0.014 eV (0.6% of their mean size) from canonical CCSD(T) on average, and at most 0.04 eV (3%), and bound every complex a little too weakly.", "charges_and_bond_orders": "Charges, Wiberg's bond orders (both in intrinsic atomic orbitals) and frontier levels are ωB97M-V's in SMD. Atoms are numbered by their lines in that point's own structure, and angles are in degrees.", "free_energies": "A free energy adds to each method's energy the zero-point and thermal terms of a rigid rotor and harmonic oscillator, with Grimme's free-rotor entropy for soft modes, at 1 mol/L. Each state is the lowest arrangement that was found for it, with no symmetry number or entropy of conformers, so values are for one bond. Changes of conformer and of hydrogen bonds, the moves of protons away from an intermediate's centre or within the reactants' and products' complexes, and a metal's uptake of water are all taken to be fast.", "barriers_and_rates": "The barrier is the largest rise in free energy along the path, from the separate reactants, their complex, or any intermediate that is reached before that rise's top. B3LYP-D4, with estimated thermal terms, judges which minima off the path are so reached. But where such a minimum seemed deep enough to raise the barrier, and its way in lay within about 30 kJ/mol of that top, ωB97M-V at 25 °C settles it for all methods. Every method's barrier is along the path that is lowest by ωB97M-V, which needn't be its own lowest. Rates are Eyring's, with no tunnelling or recrossing. The continuum is that of pure water at 25 °C at every temperature, which is a rough stand-in for a hot or concentrated bath, and its own entropy is counted in the energy. Bringing molecules together costs a gas's entropy here, so a barrier from the separate reactants probably grows too fast with temperature, by roughly 15 kJ/mol in 100 K, and these rates give no reliable activation energy."}, "known_errors": "These calculations missed their check against measurements, in every method. On 31 measured rates of molecules in water, ωB97M-V's barriers are 13 kJ/mol (17%) off on average, which is over a hundredfold in rate. It orders 49 of 53 clearly different pairs of molecules' rates rightly, but its differences are about as far off as the measured ones are large. Against 19 etch rates of Si, Ge and their compounds, each taken as one site's barrier, it's 27 kJ/mol (30%) off, and orders only 16 of 21 clear pairs rightly, so it doesn't predict selectivities. Its 22 activation energies are 30 kJ/mol (51%) too low on average. No molecule tested an oxidation, fluoride's attack on Si, or any bond of Si or Ge but Si–O, and nothing tested HfO₂, ZrO₂, a low-k film or any III–V compound but AlN. For bonds of Ge, ωB97M-V rightly makes SiGe slower than Si in TMAH, but with a barrier 40 kJ/mol (46%) too high. That of Ge in H₂O₂ is 57 (83%) too high, which wrongly makes it slower than Si there, though it really etches far faster. In our oxidations by peroxides, ωB97M-V is on average 14 kJ/mol (about 12% of the barrier) above CCSD(T) at 100 highest saddles whose O–O is over 1.7 Å, by up to 49, but on average level with it at 292 shorter ones. So a barrier with a long O–O is probably too high, and its choice between two mechanisms with unlike O–O lengths is unreliable. The products' complex is the lowest oxidised form that was found, which may lie further steps beyond the last saddle. In our own tests, three new searches in place of the one, with an earlier and less thorough way of following them up, moved 102 barriers by 4 kJ/mol (6%) on average, 13 of them by over 10, and by at most 26. Converging and vibrating the structures again in a triple-zeta basis on every atom moved 21 smaller cases' barriers by 1.2 kJ/mol (1.4%) on average, and by at most 4. The forces leave out the grid's response. Adding it, on a finer grid, moved 34 structures' free energies by 0.3 kJ/mol on average (0.4% of a typical barrier), and by at most 3.", "separate_reactants": {"about": "The zero of every level is the cluster alone at 1 mol/L, and the etchant together with its waters at 1 mol/L, each in the continuum.", "cluster": {"centre": "Ge2", "centre's_charge": 0.71, "centre's_neighbours": [{"atoms": "Ge2–Ge3", "group": "GeH₃, which leaves", "length_ang": 2.438, "bond_order": 0.96, "charge": 0.25}, {"atoms": "Ge2–O1", "group": "OH", "length_ang": 1.837, "bond_order": 0.73, "charge": -0.9, "hydrogen_bonds_accepted": 0, "angle_from_the_leaving_atom": 110}, {"atoms": "Ge2–H5", "group": "H", "length_ang": 1.545, "bond_order": 0.93, "charge": -0.11, "angle_from_the_leaving_atom": 113}, {"atoms": "Ge2–H6", "group": "H", "length_ang": 1.539, "bond_order": 0.95, "charge": -0.1, "angle_from_the_leaving_atom": 114}], "highest_filled_eV": -9.608, "lowest_empty_eV": 1.107}, "etchant_with_its_waters": {"molecules": "C₂H₄O₃ + 3 H₂O", "highest_filled_eV": -11.032}}, "mechanism": "oxidation in several steps", "lowest_path_found": [{"point": "the reactants' complex", "molecules": "C₂H₄O₃ + Ge₂H₆O + 3 H₂O", "free_energy_at_25_C_kJ_per_mol": {"ωB97M-V": 20.5, "PBE0-D3(BJ)": 17.9, "r²SCAN-D4": 18.4, "LC-ωPBE-D3(BJ)": 20.5, "ωB97M-V in C-PCM": 26.0}, "energy_without_thermal_terms_by_ωB97M-V_kJ_per_mol": -35.4, "centre": "Ge2", "centre's_charge": 0.69, "centre's_neighbours": [{"atoms": "Ge2–Ge3", "group": "GeH₃, which leaves", "length_ang": 2.432, "bond_order": 0.98, "charge": 0.27}, {"atoms": "Ge2–O1", "group": "OH", "length_ang": 1.843, "bond_order": 0.7, "charge": -0.8, "hydrogen_bonds_accepted": 2, "angle_from_the_leaving_atom": 105}, {"atoms": "Ge2–H13", "group": "H", "length_ang": 1.541, "bond_order": 0.95, "charge": -0.09, "angle_from_the_leaving_atom": 115}, {"atoms": "Ge2–H14", "group": "H", "length_ang": 1.542, "bond_order": 0.94, "charge": -0.1, "angle_from_the_leaving_atom": 114}]}, {"point": "saddle 1", "what": "Between the two ends of its descents, Ge2–O4 forms, H12 moves from O9 to O1, H24 moves from O4 to O10, H26 moves from O10 to O11 and H27 moves from O11 to O9.", "unstable_mode_per_cm": "417i", "that_mode_mostly_changes": ["O9–H27", "O11–H27"], "free_energy_at_25_C_kJ_per_mol": {"ωB97M-V": 79.1, "PBE0-D3(BJ)": 72.9, "r²SCAN-D4": 63.6, "LC-ωPBE-D3(BJ)": 76.9, "ωB97M-V in C-PCM": 92.7}, "energy_without_thermal_terms_by_ωB97M-V_kJ_per_mol": 25.9, "centre": "Ge2", "centre's_charge": 0.67, "centre's_neighbours": [{"atoms": "Ge2–Ge3", "group": "GeH₃, which leaves", "length_ang": 2.444, "bond_order": 0.96, "charge": 0.24}, {"atoms": "Ge2–O1", "group": "OH", "length_ang": 1.964, "bond_order": 0.52, "charge": -0.87, "hydrogen_bonds_accepted": 1, "angle_from_the_leaving_atom": 97}, {"atoms": "Ge2–O4", "group": "O(O)", "length_ang": 2.262, "bond_order": 0.28, "charge": -0.55, "hydrogen_bonds_accepted": 1, "angle_from_the_leaving_atom": 88}, {"atoms": "Ge2–H13", "group": "H", "length_ang": 1.535, "bond_order": 0.93, "charge": -0.11, "angle_from_the_leaving_atom": 125}, {"atoms": "Ge2–H14", "group": "H", "length_ang": 1.538, "bond_order": 0.94, "charge": -0.1, "angle_from_the_leaving_atom": 117}], "other_changing_bonds": [{"atoms": "O1–H12", "length_ang": 1.531, "bond_order": 0.2}, {"atoms": "O9–H12", "length_ang": 1.034, "bond_order": 0.64}, {"atoms": "O9–H27", "length_ang": 1.282, "bond_order": 0.36}, {"atoms": "O10–H26", "length_ang": 1.533, "bond_order": 0.19}, {"atoms": "O11–H26", "length_ang": 1.033, "bond_order": 0.64}, {"atoms": "O11–H27", "length_ang": 1.149, "bond_order": 0.48}]}, {"point": "intermediate 1", "what": "an adduct", "molecules": "Ge₂C₂H₁₀O₄ + 3 H₂O", "free_energy_at_25_C_kJ_per_mol": {"ωB97M-V": 17.1, "PBE0-D3(BJ)": 23.3, "r²SCAN-D4": 18.3, "LC-ωPBE-D3(BJ)": 21.2, "ωB97M-V in C-PCM": 17.8}, "energy_without_thermal_terms_by_ωB97M-V_kJ_per_mol": -36.2, "centre": "Ge2", "centre's_charge": 0.65, "centre's_neighbours": [{"atoms": "Ge2–Ge3", "group": "GeH₃, which leaves", "length_ang": 2.437, "bond_order": 0.97, "charge": 0.26}, {"atoms": "Ge2–O1", "group": "OH₂", "length_ang": 2.458, "bond_order": 0.19, "charge": -0.76, "hydrogen_bonds_accepted": 0, "angle_from_the_leaving_atom": 87}, {"atoms": "Ge2–O4", "group": "O(O)", "length_ang": 1.963, "bond_order": 0.51, "charge": -0.5, "hydrogen_bonds_accepted": 1, "angle_from_the_leaving_atom": 100}, {"atoms": "Ge2–H13", "group": "H", "length_ang": 1.531, "bond_order": 0.94, "charge": -0.08, "angle_from_the_leaving_atom": 121}, {"atoms": "Ge2–H14", "group": "H", "length_ang": 1.534, "bond_order": 0.94, "charge": -0.08, "angle_from_the_leaving_atom": 118}]}, {"point": "saddle 2", "what": "Between the two ends of its descents, Ge3–O4 forms, Ge2–Ge3 breaks, O4–O5 breaks, H12 moves from O1 to O9, H23 moves from O9 to O11, H24 moves from O10 to O8 and H26 moves from O11 to O10.", "unstable_mode_per_cm": "497i", "that_mode_mostly_changes": ["O4–O5", "Ge3–O4"], "free_energy_at_25_C_kJ_per_mol": {"ωB97M-V": 109.7, "PBE0-D3(BJ)": 91.4, "r²SCAN-D4": 59.4, "LC-ωPBE-D3(BJ)": 135.2, "ωB97M-V in C-PCM": 115.0}, "energy_without_thermal_terms_by_ωB97M-V_kJ_per_mol": 58.9, "centre": "Ge2", "centre's_charge": 0.8, "centre's_neighbours": [{"atoms": "Ge2–Ge3", "group": "GeH₃(O), which leaves", "length_ang": 2.579, "bond_order": 0.65, "charge": 0.36}, {"atoms": "Ge2–O1", "group": "OH₂", "length_ang": 2.164, "bond_order": 0.32, "charge": -0.71, "hydrogen_bonds_accepted": 0, "angle_from_the_leaving_atom": 91}, {"atoms": "Ge2–O4", "group": "O(Ge)(O)", "length_ang": 1.874, "bond_order": 0.65, "charge": -0.55, "hydrogen_bonds_accepted": 0, "angle_from_the_leaving_atom": 63}, {"atoms": "Ge2–H13", "group": "H", "length_ang": 1.529, "bond_order": 0.93, "charge": -0.09, "angle_from_the_leaving_atom": 124}, {"atoms": "Ge2–H14", "group": "H", "length_ang": 1.532, "bond_order": 0.93, "charge": -0.09, "angle_from_the_leaving_atom": 118}], "other_changing_bonds": [{"atoms": "Ge3–O4", "length_ang": 2.406, "bond_order": 0.26}, {"atoms": "O4–O5", "length_ang": 1.758, "bond_order": 0.58}], "other_imaginary_modes_counted_as_real_per_cm": ["11i"]}, {"point": "the products' complex", "molecules": "Ge₂H₆O₂ + C₂H₄O₂ + 3 H₂O", "free_energy_at_25_C_kJ_per_mol": {"ωB97M-V": -359.6, "PBE0-D3(BJ)": -347.5, "r²SCAN-D4": -350.9, "LC-ωPBE-D3(BJ)": -360.8, "ωB97M-V in C-PCM": -354.0}, "energy_without_thermal_terms_by_ωB97M-V_kJ_per_mol": -422.2, "centre": "Ge2", "centre's_charge": 1.17, "centre's_neighbours": [{"atoms": "Ge2–Ge3", "group": "GeH₃(O), which leaves", "length_ang": 3.258, "bond_order": 0, "charge": 0.81}, {"atoms": "Ge2–O1", "group": "OH", "length_ang": 1.811, "bond_order": 0.74, "charge": -0.84, "hydrogen_bonds_accepted": 1}, {"atoms": "Ge2–O4", "group": "O(Ge)", "length_ang": 1.8, "bond_order": 0.75, "charge": -0.92, "hydrogen_bonds_accepted": 1}, {"atoms": "Ge2–H13", "group": "H", "length_ang": 1.529, "bond_order": 0.92, "charge": -0.09}, {"atoms": "Ge2–H14", "group": "H", "length_ang": 1.529, "bond_order": 0.92, "charge": -0.1}]}], "barrier": {"at_25_C_kJ_per_mol": {"ωB97M-V": 109.7, "PBE0-D3(BJ)": 91.4, "r²SCAN-D4": 63.6, "LC-ωPBE-D3(BJ)": 135.2, "ωB97M-V in C-PCM": 115.0}, "range_over_the_methods_kJ_per_mol": 71.6, "that_range_as_percent_of_ωB97M-V's_barrier": 65, "by_ωB97M-V_it_runs": "from the separate reactants to saddle 2", "its_parts_by_ωB97M-V_kJ_per_mol": {"energy_in_a_vacuum": 64.9, "the_continuum": -6.0, "zero_point_energy": 1.9, "thermal_enthalpy": 2.3, "minus_T_times_entropy": 46.6}, "the_same_rise_by_the_structures'_B3LYP-D4_kJ_per_mol": 78.9}, "rates": [{"celsius": 25, "barrier_by_ωB97M-V_kJ_per_mol": 109.7, "log10_of_the_rate_per_second_with_1_mol_per_L_of_etchant": {"ωB97M-V": -6.4, "PBE0-D3(BJ)": -3.2, "r²SCAN-D4": 1.7, "LC-ωPBE-D3(BJ)": -10.9, "ωB97M-V in C-PCM": -7.4}, "log10_of_the_dilute_rate_constant_from_the_separate_reactants_by_ωB97M-V_L_per_mol_s": -6.4}, {"celsius": 80, "barrier_by_ωB97M-V_kJ_per_mol": 119.0, "log10_of_the_rate_per_second_with_1_mol_per_L_of_etchant": {"ωB97M-V": -4.7, "PBE0-D3(BJ)": -2.0, "r²SCAN-D4": 1.8, "LC-ωPBE-D3(BJ)": -8.5, "ωB97M-V in C-PCM": -5.5}}], "net_reaction": {"about": "That bond's reaction with the neutral reagent, between separate molecules in the continuum with no explicit water, each at 1 mol/L but for water, which is pure. The path's own products may differ from these, as by taking up water. Against eight measured equilibria, ωB97M-V's net reactions are 28 kJ/mol (109%) too favourable for the four in which HF replaces a borate's OH, and 6 (47%) off on average for the rest.", "smiles": "CC(=O)OO + [OH][GeH2][GeH3] >> CC(=O)O + [OH][GeH2][O][GeH3]", "free_energy_at_25_C_kJ_per_mol": {"ωB97M-V": -374.1, "PBE0-D3(BJ)": -355.2, "r²SCAN-D4": -358.2, "LC-ωPBE-D3(BJ)": -373.4, "CCSD(T)": -378.7, "ωB97M-V in C-PCM": -368.9}, "energy_without_thermal_terms_by_ωB97M-V_kJ_per_mol": -379.8}, "other_saddles_or_held_points": {"about": "These are the structures' own B3LYP-D4 energies, with no thermal terms, above the reactants' complex. None is on the paths above.", "list": [{"between": ["intermediate 1", "an adduct"], "is_a_saddle": true, "energy_kJ_per_mol": 56.2, "changing_bonds_ang": ["O–H 1.54", "O–H 1.03", "O–H 1.32", "O–H 1.12"]}, {"between": ["the reactants' complex", "an adduct"], "is_a_saddle": true, "energy_kJ_per_mol": 56.4, "changing_bonds_ang": ["Ge–O 2.34", "O–H 1.53", "O–H 1.03", "O–H 1.33", "O–H 1.12"]}]}, "starts_in_the_search": 7280, "doubts": ["Some of these results are doubtful; see the notes after them."], "series": ["Ge–GeH₃, with H or OH on the centre, in which what changes is the number of OH groups on the centre", "MH₂(OH)–M′H₃, in which what changes is the elements M and M′", "GeH₂(OH)–GeH₃ with each etchant"], "structures_ang": {"the separate cluster": ["O 1.021 1.671 0.957", "Ge -0.526 0.808 0.470", "Ge 0.019 -1.160 -0.861", "H 1.632 1.067 1.407", "H -1.287 0.465 1.771", "H -1.271 1.908 -0.305", "H 0.928 -2.103 -0.048", "H -1.270 -1.915 -1.242", "H 0.755 -0.741 -2.148"], "the reactants' complex": ["O -0.154 -1.316 -0.404", "Ge -1.409 -1.053 -1.727", "Ge -1.245 1.312 -2.271", "O -0.653 -0.656 2.048", "O -1.497 0.483 1.864", "C -0.835 1.663 1.931", "C -1.804 2.805 1.893", "O 0.371 1.752 2.036", "O 1.902 0.463 -0.080", "O 1.504 -3.441 -0.380", "O 3.451 -1.725 0.524", "H 1.145 -0.128 -0.310", "H -1.016 -2.011 -2.868", "H -2.759 -1.474 -1.112", "H -1.321 2.150 -0.984", "H -2.402 1.712 -3.206", "H 0.094 1.590 -2.979", "H 0.359 -2.166 -0.468", "H -2.776 2.504 1.482", "H -1.369 3.622 1.303", "H -1.947 3.157 2.928", "H 2.980 -0.873 0.339", "H 1.573 0.939 0.705", "H 1.737 -3.781 -1.257", "H 2.283 -2.899 -0.095", "H 4.265 -1.684 0.000", "H -0.476 -0.946 1.088"], "saddle 1": ["O -0.049 -2.720 -1.482", "Ge 0.393 -0.829 -1.187", "Ge 0.480 -0.921 1.254", "O 0.407 1.429 -1.034", "O 1.169 1.942 0.071", "C 2.463 2.158 -0.194", "C 3.191 2.628 1.034", "O 2.975 1.972 -1.284", "O -2.321 -2.788 -0.302", "O -2.076 1.541 -0.103", "O -3.366 -0.616 -0.606", "H -1.402 -2.829 -0.775", "H -0.832 -0.406 -2.009", "H 1.743 -0.792 -1.922", "H -0.522 0.038 1.925", "H 0.150 -2.358 1.718", "H 1.893 -0.579 1.774", "H 0.586 -3.311 -1.048", "H 3.837 3.476 0.765", "H 3.835 1.805 1.384", "H 2.503 2.913 1.839", "H -2.139 -2.939 0.640", "H -4.163 -0.582 -0.051", "H -1.128 1.529 -0.447", "H -1.991 1.642 0.858", "H -2.799 0.219 -0.382", "H -2.838 -1.622 -0.435"], "intermediate 1": ["O 0.211 -2.448 -2.352", "Ge 0.233 -0.161 -1.452", "Ge 1.031 -1.116 0.643", "O -0.062 1.700 -0.905", "O 1.207 2.292 -0.583", "C 1.298 2.707 0.697", "C 2.658 3.278 0.970", "O 0.393 2.604 1.499", "O -1.583 -3.463 -0.600", "O -2.243 1.206 0.839", "O -3.044 -1.402 0.454", "H -0.420 -2.901 -1.730", "H -1.232 -0.291 -1.875", "H 1.248 0.077 -2.578", "H 2.043 -0.152 1.291", "H -0.148 -1.324 1.608", "H 1.723 -2.466 0.383", "H 1.064 -2.888 -2.214", "H 3.205 2.554 1.594", "H 2.544 4.209 1.543", "H 3.223 3.461 0.048", "H -1.136 -3.873 0.155", "H -2.710 -0.477 0.557", "H -1.392 1.502 0.449", "H -2.150 1.378 1.788", "H -3.887 -1.313 -0.014", "H -2.074 -2.692 -0.217"], "saddle 2": ["O 0.279 -3.141 -0.205", "Ge 0.722 -1.220 0.687", "Ge -1.678 -1.052 1.617", "O 0.280 0.346 1.616", "O 1.493 1.562 1.991", "C 1.684 2.418 1.033", "C 2.812 3.389 1.316", "O 1.053 2.465 -0.029", "O -1.532 -2.773 -2.050", "O -1.238 1.583 -1.202", "O -0.806 -0.373 -3.043", "H -0.444 -3.049 -0.910", "H 1.130 -0.749 -0.708", "H 1.785 -1.903 1.554", "H -2.518 0.148 1.155", "H -2.299 -2.334 1.008", "H -1.690 -1.175 3.149", "H -0.047 -3.795 0.436", "H 2.493 4.402 1.032", "H 3.666 3.106 0.679", "H 3.127 3.368 2.367", "H -2.398 -2.669 -1.627", "H -1.317 -1.876 -2.428", "H -0.427 1.813 -0.688", "H -1.871 1.265 -0.540", "H -0.961 0.348 -2.378", "H -1.297 -0.100 -3.833"], "the products' complex": ["O 0.757 -1.838 -0.415", "Ge -0.664 -2.293 0.611", "Ge -1.136 0.394 2.392", "O -1.525 -0.773 1.043", "O 0.993 1.602 -0.239", "C 2.018 1.243 0.337", "C 2.960 2.199 1.011", "O 2.378 -0.021 0.445", "O 0.125 -1.427 -3.002", "O -3.098 0.259 -0.899", "O -0.823 1.001 -2.293", "H 1.691 -0.669 0.058", "H -1.642 -3.109 -0.235", "H -0.071 -2.917 1.875", "H -2.018 -0.011 3.585", "H 0.360 0.260 2.712", "H -1.510 1.772 1.834", "H 0.521 -1.735 -1.378", "H 4.003 1.941 0.777", "H 2.831 2.100 2.101", "H 2.741 3.231 0.712", "H -0.611 -1.983 -3.300", "H -0.273 -0.529 -2.840", "H -2.578 -0.159 -0.164", "H -3.567 -0.475 -1.323", "H -1.673 0.777 -1.843", "H -0.192 1.162 -1.561"]}, "notes_on_the_results": {"doubts": ["The structures' own method gives a barrier 31 kJ/mol lower, so ωB97M-V's own saddle may lie elsewhere."]}, "run_times": ["search by a learned potential (OrbMol-v2) plus a model of solvation (27 atoms): 879 s on 32 vCPUs (AMD EPYC).", "convergence of saddles, with the descents to their ends, by B3LYP-D4 in C-PCM water, in PySCF, 4 runs (27 atoms): 523 to 1,360 s each on 8 vCPUs (AMD EPYC, Intel Xeon).", "relaxation of the lowest candidates by B3LYP-D4 in C-PCM water, in PySCF, 3 runs (27 atoms): 468 to 531 s each on 8 vCPUs (AMD EPYC).", "vibrations by B3LYP-D4 in C-PCM water, in PySCF, 6 runs (18 to 27 atoms): 214 to 1,437 s each on 16 vCPUs (AMD EPYC, Intel Xeon).", "search by a learned potential (OrbMol-v2) plus a model of solvation, 4 runs (8 to 10 atoms): 22 to 279 s each on 4 vCPUs (AMD EPYC).", "relaxation of the lowest candidates by B3LYP-D4 in C-PCM water, in PySCF, 5 runs (8 to 18 atoms): 30 to 246 s each on 4 vCPUs (AMD EPYC).", "vibrations by B3LYP-D4 in C-PCM water, in PySCF, 4 runs (8 to 10 atoms): 50 to 152 s each on 4 vCPUs (AMD EPYC).", "search by a learned potential (OrbMol-v2) plus a model of solvation (18 atoms): 634 s on 16 vCPUs (AMD EPYC).", "def2-TZVPD single points in PySCF, in four functionals in SMD water, and in ωB97M-V also in C-PCM and a vacuum, 5 runs (27 atoms): 581 to 702 s each on 8 vCPUs (AMD EPYC, Intel Xeon).", "def2-TZVPD single points in PySCF, in four functionals in SMD water, and in ωB97M-V also in C-PCM and a vacuum, 5 runs (8 to 18 atoms): 44 to 325 s each on 4 vCPUs (AMD EPYC)."]}